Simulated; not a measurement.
{"material": "amorphous SiO₂/largely crystalline HfO₂ with an oxide layer of B", "family": "dipole layers between amorphous silica and largely crystalline hafnia", "design": {"dopant": "B", "codopant": null, "share": 50}, "added_cations_1e14_per_cm2": {"B": 7.26}, "method": "Learned potentials made this structure. NEP89 quenched the two films, and PET-MAD relaxed them, and then, with every mass set to 25 u, melted the middle of the stack at 5000 K, held it at 3200 K for 4.5 ps, cooled it to 1400 K in 9 ps and then to 100 K, and relaxed it. r²SCAN at 500 eV (PAW, Γ point, dipole correction) then relaxed it for up to 12 steps, towards 0.12 eV/Å. Atoms tagged 0 stayed where the potentials put them, and those tagged 2 moved as one body. A threshold shift is the vacuum step of a blank, which is the same stack with a layer of HfO₂, less this stack's.", "check_against_measurements": "This method missed its check: for six elements, differences between mean shifts were 0.32 V off, where 0.25 was allowed and predicting no change gives 0.44. That supports a large change's direction, and not its size. The other quantities are unchecked. No measured shift was compared for B.", "limits": "There is no silicon channel, gate metal or fixed charge, and the layer was put at the interface by hand. The potentials have no explicit long-range electrostatics. PET-MAD's energies favour large dipoles more than r²SCAN's do, so it probably exaggerates differences between layers. The slab's free faces can set its gap.", "note": "This is one small glass. Its step scatters by about 0.8 V from glass to glass, so only the mean of many is a prediction. A state's shares are as the DFT code divides it among the atoms, and another division would give other shares.", "caution": "Some of these results are doubtful; see the notes after them.", "zero_of_the_shifts": "The blank only adds HfO₂ to HfO₂, which should shift nothing, yet its vacuum step lies 0.26 ± 0.05 V from that of the stack with no layer, for an unknown cause. So the zero of these shifts is unsure by about that much, and those from the blank were mostly more negative than the measured ones. This layer's mean shift is negative from the blank and positive from the stack with no layer, so the calculation doesn't show which way it moves a threshold.", "threshold_shift_of_all_cells_V": {"mean": -0.07, "standard_error": 0.08, "cells": 127, "mean_from_the_stack_with_no_layer": 0.189}, "r2SCAN": {"vacuum_step_hafnia_less_silica_eV": -1.202, "slab_gap_eV": 4.394, "highest_filled_state_shares": {"O": 0.95, "Si": 0.0, "Hf": 0.05, "B": 0.0}, "lowest_empty_state_shares": {"O": 0.39, "Si": 0.0, "Hf": 0.61, "B": 0.01}, "threshold_shift_V": -0.383, "largest_force_left_eV_per_angstrom": 0.442, "dopants": {"B": {"effective_coordination_number": 3.05, "oxygen_bond_angstrom": 1.384, "share_of_its_oxygens_on_Si": 0.24, "share_of_its_oxygens_on_Hf": 0.67}}, "Si_O_Si_bridges": 41, "oxygens_on_one_Si": 14, "O_O_bonds": 0}, "structure_from_the_learned_potentials": {"cell_angstrom": [10.5, 10.5, 29.0], "elements": "O O Si O O O O Si O O O Si O O O Si O Si Si O O O O O O O Si O Si Si O O O Si O O Si O Si O Si O O O O Si O O Si O Si O O O O Si O O Si O O Si Si O O Si Si O Si Si O O O Hf O Hf O Hf Hf Hf Hf Hf O O O O O Hf O O O O O O O Hf O Hf O Hf O Hf O O Hf O Hf O Hf O O O Hf O O O O Hf O O O O O Hf O Hf Hf O O O Hf O Hf O O O O Hf O Hf O O O O O O O O O O O B B O O B B B B B B O O O", "tags": "01110110011110011111010011011001010100000110011000001100011110110000110111122212122222121112121122212221112212111122212212121121121111112222212111111111111111111111", "positions_angstrom": [[8.967, 6.445, 8.458], [0.182, 3.341, 16.078], [1.078, 3.296, 12.094], [5.009, 6.936, 9.886], [9.405, 0.626, 8.344], [8.472, 6.185, 12.82], [9.163, 4.928, 10.539], [9.169, 3.607, 6.589], [5.308, 5.463, 5.63], [9.076, 5.383, 15.234], [7.573, 7.345, 10.449], [9.222, 4.184, 16.232], [5.264, 3.734, 13.153], [7.286, 8.563, 8.221], [1.901, 3.538, 7.871], [2.498, 10.058, 11.567], [9.146, 0.406, 11.208], [2.032, 4.344, 9.266], [8.764, 0.012, 9.695], [2.728, 9.654, 10.021], [4.008, 9.13, 7.71], [3.616, 4.738, 9.461], [6.119, 5.39, 8.063], [0.86, 5.498, 9.131], [5.586, 10.307, 11.573], [7.188, 0.426, 9.625], [3.455, 10.267, 8.706], [0.248, 1.946, 12.287], [5.044, 9.142, 12.558], [6.698, 5.622, 6.511], [3.082, 10.198, 5.548], [0.966, 9.894, 12.055], [2.336, 0.606, 7.882], [7.492, 7.931, 17.843], [7.866, 4.524, 6.164], [3.217, 1.128, 14.139], [9.377, 0.523, 6.717], [7.292, 7.122, 6.155], [1.704, 3.716, 6.268], [3.676, 7.601, 5.415], [1.979, 0.696, 6.287], [3.438, 9.06, 12.458], [5.758, 7.7, 12.292], [3.804, 6.419, 7.595], [4.608, 0.813, 9.229], [6.357, 3.685, 11.928], [1.987, 9.209, 15.616], [8.884, 2.026, 6.264], [8.414, 7.812, 9.132], [9.402, 3.874, 8.174], [4.685, 5.792, 8.786], [0.396, 0.261, 6.139], [1.562, 3.494, 10.559], [2.389, 3.066, 13.032], [2.661, 4.949, 5.705], [9.754, 5.168, 9.079], [0.123, 4.007, 5.906], [0.067, 4.46, 12.618], [10.249, 0.44, 12.385], [6.187, 5.162, 11.234], [7.919, 3.634, 12.405], [7.172, 8.71, 6.587], [9.037, 4.839, 12.149], [5.978, 2.401, 10.985], [8.358, 9.813, 6.218], [4.127, 9.036, 6.094], [3.829, 6.07, 6.012], [2.122, 2.226, 5.711], [6.184, 6.773, 10.993], [5.818, 0.89, 10.352], [5.762, 9.239, 5.922], [9.381, 8.98, 9.608], [2.222, 0.481, 17.149], [2.324, 0.033, 19.382], [1.888, 2.018, 19.209], [3.934, 9.387, 22.05], [0.433, 5.506, 23.53], [2.182, 1.551, 23.154], [7.635, 6.578, 14.618], [7.43, 4.143, 22.06], [5.585, 5.108, 19.254], [2.183, 6.803, 23.158], [9.173, 5.553, 21.579], [7.435, 7.951, 23.585], [9.17, 0.303, 21.567], [0.432, 7.949, 23.581], [3.928, 9.267, 19.909], [0.432, 4.14, 22.056], [4.462, 1.88, 16.488], [0.48, 9.777, 19.898], [4.209, 1.136, 19.247], [5.685, 8.273, 21.77], [0.092, 9.872, 17.075], [2.181, 5.552, 21.575], [6.848, 1.006, 18.252], [0.351, 2.964, 18.405], [7.43, 2.698, 23.583], [7.432, 9.389, 22.051], [9.179, 3.027, 21.767], [9.382, 5.722, 19.542], [9.182, 8.273, 21.767], [0.431, 9.388, 22.052], [7.427, 0.256, 23.525], [0.217, 4.096, 19.964], [9.35, 9.568, 15.485], [9.538, 1.563, 18.581], [9.178, 1.552, 23.153], [5.681, 3.026, 21.769], [9.254, 10.205, 19.0], [5.684, 5.555, 21.577], [4.66, 9.582, 17.215], [6.09, 8.172, 18.696], [6.5, 2.066, 16.725], [5.646, 3.531, 17.98], [3.934, 0.253, 23.524], [2.184, 3.024, 21.764], [0.433, 2.696, 23.576], [3.981, 7.871, 18.284], [5.68, 0.304, 21.565], [3.933, 7.948, 23.581], [7.499, 4.801, 19.832], [2.183, 8.273, 21.766], [3.101, 6.697, 19.689], [5.684, 6.802, 23.163], [0.706, 6.617, 19.94], [3.712, 0.159, 15.792], [5.68, 1.549, 23.154], [0.019, 8.047, 14.991], [7.32, 6.963, 16.597], [0.424, 0.256, 23.523], [5.751, 10.252, 19.299], [5.341, 9.573, 14.153], [3.702, 2.788, 18.317], [3.698, 5.328, 14.027], [6.871, 0.434, 15.379], [7.565, 9.739, 20.003], [7.429, 5.506, 23.541], [9.181, 6.804, 23.163], [3.929, 2.696, 23.583], [3.932, 4.14, 22.057], [2.179, 0.301, 21.571], [8.046, 3.116, 16.132], [3.932, 5.506, 23.532], [3.984, 4.066, 19.878], [9.519, 4.642, 17.779], [4.769, 6.143, 17.787], [7.576, 8.783, 14.588], [9.704, 0.139, 13.879], [8.183, 9.342, 17.308], [1.694, 4.966, 15.228], [5.996, 5.573, 14.45], [1.384, 8.071, 15.031], [1.517, 9.682, 16.99], [2.266, 7.137, 14.574], [2.13, 3.716, 17.243], [4.98, 4.878, 13.89], [2.895, 1.783, 13.015], [1.968, 6.358, 20.301], [2.582, 5.805, 14.616], [6.614, 9.788, 14.727], [1.422, 4.016, 16.113], [8.636, 7.429, 18.877], [2.95, 1.11, 11.795], [2.11, 8.822, 18.002]]}, "structure_after_r2SCAN": {"cell_angstrom": [10.5, 10.5, 29.0], "elements": "O O Si O O O O Si O O O Si O O O Si O Si Si O O O O O O O Si O Si Si O O O Si O O Si O Si O Si O O O O Si O O Si O Si O O O O Si O O Si O O Si Si O O Si Si O Si Si O O O Hf O Hf O Hf Hf Hf Hf Hf O O O O O Hf O O O O O O O Hf O Hf O Hf O Hf O O Hf O Hf O Hf O O O Hf O O O O Hf O O O O O Hf O Hf Hf O O O Hf O Hf O O O O Hf O Hf O O O O O O O O O O O B B O O B B B B B B O O O", "tags": "01110110011110011111010011011001010100000110011000001100011110110000110111122212122222121112121122212221112212111122212212121121121111112222212111111111111111111111", "positions_angstrom": [[8.967, 6.445, 8.458], [0.564, 3.074, 15.916], [1.163, 3.197, 12.072], [5.039, 6.912, 9.893], [9.405, 0.626, 8.344], [8.616, 6.102, 12.773], [9.187, 4.839, 10.522], [9.169, 3.607, 6.589], [5.308, 5.463, 5.63], [9.231, 4.944, 15.102], [7.598, 7.325, 10.448], [9.557, 3.814, 16.134], [5.359, 3.651, 13.115], [7.286, 8.563, 8.221], [1.901, 3.538, 7.871], [2.575, 9.984, 11.573], [9.18, 0.326, 11.219], [2.037, 4.344, 9.265], [8.79, -0.01, 9.693], [2.793, 9.598, 10.022], [4.008, 9.13, 7.71], [3.617, 4.746, 9.458], [6.119, 5.39, 8.063], [0.86, 5.498, 9.131], [5.638, 10.221, 11.494], [7.221, 0.404, 9.597], [3.455, 10.267, 8.706], [0.333, 1.844, 12.221], [5.155, 9.075, 12.516], [6.698, 5.622, 6.511], [3.082, 10.198, 5.548], [1.036, 9.797, 12.018], [2.336, 0.606, 7.882], [7.772, 7.577, 17.831], [7.866, 4.524, 6.164], [3.2, 0.983, 14.159], [9.377, 0.523, 6.717], [7.292, 7.122, 6.155], [1.704, 3.716, 6.268], [3.676, 7.601, 5.415], [1.979, 0.696, 6.287], [3.538, 9.03, 12.499], [5.806, 7.617, 12.275], [3.804, 6.419, 7.595], [4.608, 0.813, 9.229], [6.437, 3.617, 11.889], [2.063, 8.779, 15.511], [8.884, 2.026, 6.264], [8.414, 7.812, 9.132], [9.402, 3.874, 8.174], [4.685, 5.792, 8.786], [0.396, 0.261, 6.139], [1.631, 3.452, 10.546], [2.442, 2.973, 13.056], [2.661, 4.949, 5.705], [9.754, 5.168, 9.079], [0.123, 4.007, 5.906], [0.155, 4.355, 12.591], [10.324, 0.343, 12.364], [6.26, 5.092, 11.19], [7.991, 3.553, 12.39], [7.172, 8.71, 6.587], [9.132, 4.735, 12.128], [6.038, 2.342, 10.958], [8.358, 9.813, 6.218], [4.127, 9.036, 6.094], [3.829, 6.07, 6.012], [2.122, 2.226, 5.711], [6.226, 6.705, 10.98], [5.845, 0.849, 10.317], [5.762, 9.239, 5.922], [9.406, 8.962, 9.58], [2.461, 0.052, 17.08], [2.625, -0.424, 19.276], [2.208, 1.576, 19.122], [4.292, 8.903, 21.986], [0.791, 5.021, 23.466], [2.539, 1.066, 23.09], [7.866, 6.318, 14.631], [7.788, 3.659, 21.996], [5.944, 4.626, 19.23], [2.541, 6.318, 23.094], [9.53, 5.069, 21.515], [7.792, 7.466, 23.521], [9.528, -0.182, 21.503], [0.79, 7.464, 23.517], [4.257, 8.823, 19.798], [0.79, 3.655, 21.992], [4.803, 1.35, 16.443], [0.81, 9.326, 19.858], [4.512, 0.666, 19.14], [6.043, 7.788, 21.706], [0.314, 9.505, 17.035], [2.539, 5.068, 21.511], [7.122, 0.584, 18.218], [0.694, 2.55, 18.308], [7.788, 2.214, 23.519], [7.79, 8.904, 21.986], [9.537, 2.542, 21.703], [9.714, 5.284, 19.476], [9.539, 7.788, 21.702], [0.789, 8.904, 21.988], [7.785, -0.228, 23.461], [0.541, 3.628, 19.888], [9.434, 9.445, 15.478], [9.865, 1.172, 18.54], [9.536, 1.068, 23.089], [6.038, 2.542, 21.705], [9.607, 9.815, 18.969], [6.042, 5.07, 21.513], [4.737, 8.84, 16.669], [6.342, 7.965, 18.586], [6.829, 1.674, 16.701], [5.95, 3.114, 17.884], [4.292, -0.231, 23.459], [2.542, 2.539, 21.7], [0.79, 2.212, 23.512], [4.301, 7.459, 18.138], [6.037, -0.181, 21.501], [4.291, 7.463, 23.517], [7.866, 4.278, 19.784], [2.54, 7.789, 21.702], [3.405, 6.218, 19.569], [6.042, 6.318, 23.099], [1.018, 6.151, 19.926], [3.843, -0.226, 15.63], [6.038, 1.064, 23.089], [-0.048, 7.843, 14.881], [7.622, 6.595, 16.602], [0.782, -0.229, 23.459], [6.108, 9.89, 19.418], [5.581, 9.548, 14.067], [4.016, 2.335, 18.237], [3.853, 5.357, 13.862], [7.335, 0.099, 15.346], [7.933, 9.302, 19.974], [7.787, 5.022, 23.477], [9.539, 6.319, 23.098], [4.287, 2.211, 23.519], [4.29, 3.655, 21.993], [2.537, -0.184, 21.506], [8.477, 2.633, 16.174], [4.29, 5.021, 23.468], [4.34, 3.568, 19.826], [9.907, 4.3, 17.669], [5.244, 5.752, 17.812], [7.729, 8.465, 14.548], [9.836, 0.024, 13.868], [8.46, 8.976, 17.322], [2.126, 4.851, 15.41], [6.14, 5.47, 14.399], [1.316, 7.784, 14.842], [1.733, 9.243, 16.906], [2.026, 6.836, 14.157], [2.481, 3.29, 17.174], [5.104, 4.817, 13.822], [2.93, 1.675, 13.041], [2.301, 5.883, 20.223], [2.68, 5.668, 14.455], [6.855, 9.524, 14.667], [1.798, 3.74, 16.073], [8.842, 6.977, 18.899], [3.016, 1.038, 11.802], [2.348, 8.398, 17.926]]}, "notes_on_the_results": {"known_limit": "The melt's height was fixed by an assumed volume for each oxide, mostly near its crystal's, so the added thickness largely repeats that input, and says little about which volumes suit a glass. Also, the blank's own HfO₂ opens about two Si–O–Si bridges a cell, and leaves about four more oxygens on one Si, so a gain in bridges against the blank needn't mean that a layer makes any. "}, "run_times": ["melt and quench of 2 cells with the learned potential PET-MAD, 64 runs (164 atoms): 2,351 to 4,803 s each on 4 vCPUs (AMD EPYC, Intel Xeon).", "r²SCAN relaxation, 128 runs (164 atoms): 96 to 655 s each on 16 vCPUs (AMD EPYC, Intel Xeon).", "HSE06 single point, 4 runs (164 atoms): 414 to 902 s each on 16 vCPUs (AMD EPYC, Intel Xeon)."]}